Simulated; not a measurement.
{"formula": "NiAsTe", "space_group": "Pmn2_1", "property": "band gap", "method": {"name": "HSE06, without phonons or spin–orbit coupling", "program": "dft", "known_error": "In our tests HSE06 closed several narrow gaps, of up to 0.3 eV, and an optical one of 0.75 eV. A zero can also be false where the real crystal has a lower symmetry."}, "notes": ["The calculation keeps the crystal's symmetry, so it could miss a gap that needs orbitals or charges to order, or atoms to pair."], "structure": {"cell": {"a": 3.812, "b": 5.038, "c": 6.072}, "sites": [["As", "2a", 0, 0.0283, 0], ["Ni", "2a", 0, 0.2256, 0.3624], ["Te", "2a", 0, 0.46, 0.7362]], "relaxed_in": "r²SCAN", "starting_structure": "a guess, made by putting other elements into a known structure and scaling its cell"}, "values": {"band_gap_eV": 0.0, "band_gap_with_spin_orbit_eV": null}, "ground_state": {"method": "r²SCAN", "program": "dft", "energy_above_hull_meV_per_atom": 57, "band_gap_eV": 0.0, "band_gap_with_spin_orbit_eV": 0.0, "magnetic_order": "none"}, "notes_on_the_results": {"notes": ["HSE06 with spin–orbit coupling wasn't run, since so plain a metal would have no gap with it either.", "The remaining notes are on the crystal's structure and ground state.", "Another structure of this formula, one built by analogy with a form of FeAsTe, in space group P2_1/c, lies 10 meV per atom below the crystal."]}, "run_times": {"this_property": ["HSE06 single point with band energies (6 atoms, 180 k-points, bands at 11 k-points): 27 s on 16 vCPUs (AMD EPYC).", "HSE06 single point (6 atoms, 180 k-points): 22 s on 16 vCPUs (AMD EPYC).", "Together these used 13 vCPU-minutes."]}}